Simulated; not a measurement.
{"formula": "Na3Ca3GaP4", "space_group": "P6_3mc", "property": "orbital make-up of the electronic states", "method": {"name": "r²SCAN, with Löwdin's projections of the states", "program": "our DFT code", "known_error": "In our tests on 61 crystals, our DFT code and VASP agreed within 0.05 eV on a centre and 1 point on a share nine times in ten, but another choice of orbitals often changes a share by 10 to 60% of itself, and typically moves a centre by 0.1 eV, or by 0.3 for an early metal's d and 0.7 for a metal's p."}, "notes": ["Our DFT code projects the states on free atoms' orbitals, made orthogonal by Löwdin's method, and our own script averages over energy, so counts and shares are approximate.", "A shell's centre is the mean energy of the middle 80% of its filled states, over all its element's atoms, and its marks are the means around their 10% and 90% points. Its count includes its share of the bonds, so a formally empty shell has one too.", "Energies are from the valence-band top, and states are counted down to −17 eV. A shell may have gaps between its marks, so its centre is a mean and needn't be a level. Weight in a distant band can pull a mark far out, and the centre too.", "The shares of the highest filled and the lowest empty state are means over any states that are degenerate with them. Those within 0.3 eV can differ, since a flatter band nearby can outweigh that state.", "The empty d shell of Ca is projected on for the shares, and not for the counts.", "The d shell of Ca is wide enough to take in part of the neighbours' states, so its weight in the filled states can be too high.", "The remaining notes are on the crystal's structure and ground state.", "The gap in r²SCAN is typically 20 to 30% too narrow, by our tests."], "caution": "Some of these results are doubtful; see the notes after them.", "values": {"filled_shells": {"Ga 4s": {"electrons_per_atom": 1.0, "centre_eV": -7.59, "lower_mark_eV": -10.7, "upper_mark_eV": -5.0}, "Ga 4p": {"electrons_per_atom": 2.2, "centre_eV": null, "lower_mark_eV": null, "upper_mark_eV": -2.0}, "P 3p": {"electrons_per_atom": 4.6, "centre_eV": -1.63, "lower_mark_eV": -3.5, "upper_mark_eV": -0.6}}, "shares_within_0.3_eV_of_the_valence_band_top_percent": {"P 3p": 89, "Ca 3d": 7, "the rest": 4}, "shares_within_0.3_eV_of_the_conduction_band_bottom_percent": {"Ca 3d": 28, "P 3p": 11, "Ga 4s": 10, "Ga 4p": 3, "the rest": 49}, "shares_of_the_highest_filled_state_percent": {"P 3p": 93, "Ca 3d": 4, "the rest": 3}, "shares_of_the_lowest_empty_state_percent": {"Ca 3d": 24, "Ga 4s": 10, "P 3p": 8, "Ga 4p": 3, "the rest": 55}}, "structure": {"cell": {"a": 9.15, "c": 7.017}, "sites": [["Na", "6c", 0.1364, 0.8636, 0], ["Ca", "6c", 0.4757, 0.5243, 0.3272], ["Ga", "2b", "1/3", "2/3", 0.7064], ["P", "2b", "1/3", "2/3", 0.0551], ["P", "6c", 0.1913, 0.8087, 0.5998]], "relaxed_in": "r²SCAN", "starting_structure": "a measured one from the Crystallography Open Database"}, "ground_state": {"method": "r²SCAN", "program": "our DFT code", "energy_above_hull_meV_per_atom": 0, "magnetic_order": "none"}, "notes_on_the_results": {"notes": ["Part of Ga 4p lies far down, among the s bands, which pull its lower mark down to −9.3 eV, and can pull its centre too, which comes out at −5.12 eV, so neither is given as a value.", "The rest of the states lies in shells that aren't named, such as most elements' outer s, or in no orbital, as between the atoms. At the conduction-band bottom it is so large that the named shells are a poor description. Most metals' empty p shells aren't projected on, so their neighbours' counts and shares take in part of that weight."]}, "run_times": {"this_property": ["Our DFT code, r²SCAN single point with density of states, 2 runs (22 atoms, 4×4×4 k-mesh, 392-point k-mesh for the density of states): 43 to 48 s each on 16 vCPUs (AMD EPYC).", "Of these, the runs added for the analysis of the shells (methods run: r²SCAN) used 13 vCPU-minutes.", "Of these, the runs added for the analysis of the band edges (methods run: r²SCAN) used 11 vCPU-minutes.", "A calculation may also rest on runs that weren't added for it."]}}